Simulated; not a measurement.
{"formula": "W", "space_group": "Im-3m", "property": "relaxed structure and ground state", "method": {"name": "B3LYP", "program": "dft", "in_general": "The crystal is relaxed with density functional theory in a plane-wave PAW code, using B3LYP, a hybrid functional that was fitted to molecules, with a fifth of exact exchange, with spin. DFT starts from a learned potential's guess (PET-MAD or PET-OMat) where that lies near the starting structure, and from the starting structure too where the guess goes far. A few collinear magnetic orders are tried wherever a moment survives, and the relaxation keeps the starting symmetry unless such an order lowers it. All this is at 0 K, for perfectly ordered crystals, without zero-point energy, spin–orbit coupling, a Hubbard U or long-range dispersion forces. Here r²SCAN relaxes each crystal first and searches its magnetic orders. B3LYP then relaxes it again on a coarser k-mesh, and its energy is corrected to the usual mesh by the change that r²SCAN shows between the two. In HSE06, where we tested it, that leaves an error of about 2 meV per atom in an insulator, and up to 20 in a metal. Where both functionals give a crystal no moments and a gap of over 0.15 eV, and r²SCAN shows that the coarser mesh displaces its structure, that is corrected in the same way."}, "notes": ["B3LYP began from r²SCAN's result, and ran on a coarser k-mesh. Its energy is corrected to the usual mesh by the change that r²SCAN shows between the two, which in a metal leaves it uncertain by 5 to 20 meV per atom."], "structure": {"cell": {"a": 3.196}, "sites": [["W", "2a", 0, 0, 0]], "relaxed_in": "B3LYP", "starting_structure": "a measured one from the Crystallography Open Database", "before_relaxation": {"space_group": "Im-3m", "cell": {"a": 3.165}, "sites": [["W", "2a", 0, 0, 0]]}}, "values": {"volume_Å3_per_atom": 16.33, "density_g_per_cm3": 18.7, "formation_energy_eV_per_atom": 0.0, "band_gap_eV": 0.0, "magnetic_order": "none"}, "measured": ["Measured at 298 K: a = 3.165 Å (Dubrovinsky and Saxena, Physics and Chemistry of Minerals, 1997; COD 9006486). The relaxed volume is 3.0% larger."], "notes_on_the_results": {"notes": ["Relaxed W: space group Im-3m, 1 atom in the primitive cell, 16.33 Å³ per atom, 18.70 g/cm³", "Neighbours: W has 14 W (8 at 2.77 and 6 at 3.20 Å).", "Formation energy: 0.000 eV per atom, from bcc W (space group Im-3m).", "Magnetism: no moments. No lower state with moments came from a search in r²SCAN, or from a start with high spins in B3LYP.", "r²SCAN had relaxed the crystal to 15.91 Å³ per atom.", "Band gap (B3LYP): none, so it is a metal."]}, "run_times": {"this_calculation": ["r²SCAN single point, 5 runs (1 atom): from 1 s (9×9×9 k-mesh, spin-polarised) to 4 s (15×15×15 k-mesh, spin-polarised, light settings) on 4 vCPUs, summing to 10 s.", "r²SCAN relaxation, 2 runs (1 atom, 4 steps): 4 s (18×18×18 k-mesh) and 20 s (24×24×24 k-mesh) on 4 vCPUs.", "B3LYP single point, 3 runs (1 atom, 14×14×14 k-mesh): from 30 s to 37 s (spin-polarised) on 16 vCPUs (AMD EPYC), summing to 1.7 min.", "B3LYP relaxation (1 atom, 14×14×14 k-mesh, 5 steps): 2.4 min on 16 vCPUs (AMD EPYC).", "Together these used 68 vCPU-minutes."]}}